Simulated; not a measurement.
{"formula": "EuBi2O4I", "space_group": "P4/mmm", "property": "altermagnetism and spin splitting", "method": {"name": "r²SCAN", "program": "dft", "known_error": "Its classing of a given order agreed with a second analysis for all 137 antiferromagnets in our tests, so it is as sure as the calculated order and structure."}, "notes": ["These values belong to the calculated collinear order, which may well not be the real one, and another order would have others.", "In the calculated order, spins are opposed in half of the Eu–Eu pairs at 3.94 Å and in all at 5.58 Å. The real crystal's pattern can be another.", "The values leave out spin–orbit coupling.", "The remaining notes are on the crystal's structure and ground state.", "r²SCAN puts Eu's filled 4f levels too high, which narrows the gap of a compound of divalent Eu or closes it, and its volume can be 5% too small. It also binds trivalent Eu too weakly, by about 0.6 eV for each Eu atom beyond its usual error, in our test against measurement.", "Beside the open 4f shell of trivalent Ce, Eu or Yb, the gap in r²SCAN usually opens at the 4f levels, and was 4 to 8 times too narrow in our tests on five oxides.", "With spin–orbit coupling a gap in r²SCAN is usually too narrow, so it needn't be nearer the real one than the gap without.", "r²SCAN can choose the wrong magnetic order, or give one to a crystal that really has none."], "caution": "The crystal's structure or ground state is in some doubt; see the notes after the results.", "values": {"is_altermagnet": false, "largest_spin_moment_within_a_sphere_μB": 6.01}, "structure": {"cell": {"a": 3.944, "c": 9.708}, "sites": [["Eu", "1a", 0, 0, 0], ["Bi", "2h", 0.5, 0.5, 0.2568], ["O", "4i", 0, 0.5, 0.1462], ["I", "1b", 0, 0, 0.5]], "relaxed_in": "r²SCAN", "starting_structure": "a measured one from the Crystallography Open Database"}, "ground_state": {"method": "r²SCAN", "program": "dft", "energy_above_hull_meV_per_atom": 0, "magnetic_order": "antiferromagnetic"}, "notes_on_the_results": {"notes": ["It isn't an altermagnet, since a translation takes one spin's atoms to the other's, which makes the two spins' bands the same at every k-point. None of the orders that were searched is one.", "The remaining notes are on the crystal's structure and ground state.", "Its Eu has a moment of about 6 μB, which marks it as trivalent, or nearly so. The real trivalent ion has no moment in its ground state, since its orbital moment, which is left out here, cancels its spin. r²SCAN also puts its one empty majority-spin 4f level at or just above the Fermi level, which closes any real gap or makes it far too narrow."]}}